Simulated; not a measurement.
{"formula": "Cr3SnN", "space_group": "P-4m2", "property": "phonon-limited electrical resistivity", "method": {"name": "An attempt at harmonic phonons and their coupling to the electrons by linear response in r²SCAN, without spin–orbit coupling, and then at the Boltzmann equation, whose result our own script scales to the converged plasma energy", "program": "dft", "known_error": "In our tests it gave 0.35 to 1.6 times the measured resistivities of 37 compounds, and typically 0.85 times."}, "notes": ["Spin fluctuations are left out, and if they are strong here they would add to the resistivity.", "The remaining notes are on the crystal's structure and ground state.", "A non-collinear magnetic order, of which none was calculated, may be lower.", "r²SCAN can give a metal moments that are too large, or that the real one lacks, and can choose the wrong order.", "r²SCAN's large moments on Cr made several metals' volumes over 5% too large in our tests.", "r²SCAN puts the magnetic metals Cr, Fe and Co too low in energy beside many of their compounds, so this crystal's energy above the hull may be too high."], "caution": "Some of these results are doubtful; see the notes after them.", "values": {"resistivity_300K_microohm_cm": null}, "structure": {"cell": {"a": 4.145, "c": 4.035}, "sites": [["Cr", "1a", 0, 0, 0], ["Cr", "2g", 0, 0.5, 0.4602], ["Sn", "1b", 0.5, 0.5, 0], ["N", "1d", 0, 0, 0.5]], "relaxed_in": "r²SCAN", "starting_structure": "a calculated one from the Materials Project"}, "ground_state": {"method": "r²SCAN", "program": "dft", "energy_above_hull_meV_per_atom": 103, "magnetic_order": "antiferromagnetic", "kind_of_order_is_decided_in_this_method": false}, "notes_on_the_results": {"notes": ["No value is given. The ground state has moments, which a run in PBEsol didn't keep, and this calculation is of the crystal without them.", "The run's numbers follow all the same. They may be far off.", "The DFT code relaxed the crystal again in r²SCAN, where its volume is 14.8% smaller, its cell's proportions change by 3%, its atoms move by up to 0.16 Å and its space group becomes Pm-3m. Linear response gave its harmonic phonons and their coupling to the electrons, on a mesh that stands for a supercell 12 Å wide. The electrons' smearing of 0.4 eV, with which the phonons were calculated, can hide a weak charge-density wave. For the sums over the Fermi surface, the phonons and their coupling were interpolated onto a much denser mesh.", "By the Boltzmann equation, phonons give a perfect crystal 32.5 μΩ cm at 300 K.", "Carriers, in r²SCAN: a plasma energy of 3.33 eV, 0.79 states per eV per atom at the Fermi level, and a root mean square speed of 0.25 × 10⁶ m/s.", "Scattering: λ = 0.42, and λ_tr = 0.37 with each collision counted by how much it turns the current. Half of λ_tr comes from phonons under 23.9 meV. The lifetime, by Drude's formula, is 13.6 fs.", "In μΩ cm, the resistivity is 1207 λ_tr over the square of the plasma energy in eV, times 0.91 for how fully 300 K excites the phonons, and times 0.88 for the rest: the current favours the states that scatter least, and the bands change within kT of the Fermi level. With only the temperature and the phonons' excitation changed, as in Ziman's formula, it rises by 0.389% per K at 300 K, and falls to 3.67 μΩ cm at 77 K, where that formula errs high. Half of the resistivity at 77 K comes from phonons under 18.3 meV.", "The mean free path, weighted by the current, is 5.30 nm. A square wire 8 nm wide along an edge of the cubic cell would have 53.3 μΩ cm, if its walls scatter every electron diffusely. Wires in other directions may differ: in our two tests on cubic metals, they gave up to 7% more in NiAl, and about twice as much in ReO₃.", "By Drude's formula, the resistivity is scaled from the plasma energy on the Fermi surface's mesh to the converged one. The mean free path isn't scaled, and its change with the mesh isn't given. With an eighth of the points on the mesh for the Fermi surface, the resistivity comes out 1% lower, and the wire's differs by 1%. The full mesh's density of states is within 3% of the converged one. The phonons' own mesh wasn't refined. The phonons were calculated directly at none of the wavevectors that would double the primitive cell, so an instability there could be missed.", "The remaining notes are on the crystal's structure and ground state.", "The crystal's relaxation began in space group Pm-3m with 5 atoms in the primitive cell, and didn't keep that symmetry.", "The magnetic order is undecided, since the lowest states are too close to rank with confidence."]}, "run_times": {"this_property": ["r²SCAN single point (5 atoms, 128 k-points): 5 s on 4 vCPUs (AMD EPYC).", "r²SCAN relaxation, 3 runs (5 atoms): from 9 s (600 k-points, 4 steps) to 13 s (588 k-points, 6 steps) on 4 vCPUs (AMD EPYC), summing to 32 s.", "r²SCAN DFPT electron–phonon coupling with its ground state, Boltzmann resistivity and Eliashberg equations (5 atoms, 9×9×9 k-mesh, 3×3×3 q-mesh, 22×22×22 fine k- and q-mesh): 5.3 min on 60 vCPUs (Intel Xeon).", "Together these used 5.4 vCPU-hours."]}}